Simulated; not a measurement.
{"formula": "Sc6SnSb5", "space_group": "C2/m", "property": "Mössbauer parameters", "of": {"nucleus": "119Sn"}, "method": {"name": "r²SCAN+rVV10", "program": "dft", "known_error": "In our tests its isomer shifts missed 27 measured ones by 0.12 mm/s on average, and its splittings were typically a quarter off, and too large for tin(II)."}, "notes": ["The parameters are for atoms at rest. Velocities are for the γ ray of 23.87 keV. The splitting has the sign of eQVzz, for the excited level's tabulated quadrupole moment Q of −132 mb (Stone, IAEA, INDC(NDS)-0833, 2021).", "The isomer shift is against CaSnO₃ or SnO₂, from the density at the nucleus by a straight line that is fitted to the measured shifts of 27 sites. How well it ranks similar crystals hasn't been tested.", "Spin–orbit coupling is left out, which can move the gradients at and beside Sn and Sb. In our tests it moved some heavy elements' by next to nothing, and Bi's in Bi₂Se₃ by over half."], "values": {"sites": {"Sn": {"isomer_shift_mm_per_s": 1.99, "quadrupole_splitting_mm_per_s": -0.08, "Vzz_1e21_V_per_m2": 0.99, "asymmetry": 0.08, "Vzz_axis": "at 46° to its shortest bond (to Sc)"}}}, "structure": {"cell": {"a": 7.172, "b": 12.438, "c": 7.183, "beta": 109.45}, "sites": [["Sc", "4i", 0.25, 0, 0.75], ["Sc", "8j", 0.25, 0.3333, 0.7502], ["Sn", "2a", 0, 0, 0], ["Sb", "2d", 0, 0.5, 0.5], ["Sb", "4g", 0, 0.3334, 0], ["Sb", "4h", 0, 0.1668, 0.5]], "relaxed_in": "r²SCAN+rVV10", "starting_structure": "a calculated one from the Alexandria database"}, "ground_state": {"method": "r²SCAN+rVV10", "program": "dft", "energy_above_hull_meV_per_atom": 47, "magnetic_order": "none"}, "notes_on_the_results": {"notes": ["At Sn, a coarser mesh of k-points changes the quadrupole splitting by 0.01 mm/s.", "By Löwdin's projections, Sn's valence shell holds 1.51 s and 3.39 p electrons, of which the p orbital along the axis of Vzz holds 1.12 electrons, and the two across it 1.13 each on average. These counts move charge from anions to cations, so they compare only between sites with like neighbours, and to about 0.03 electron. In our tests an imbalance of under 0.2 electron followed the gradient poorly. In a few test crystals an s electron was worth about +3.6 mm/s of shift, and a p electron −0.4."]}, "run_times": {"this_property": ["r²SCAN+rVV10 single point with electric field gradients, 2 runs (12 atoms): 16 s (288 k-points) and 22 s (600 k-points) on 16 vCPUs (AMD EPYC).", "r²SCAN+rVV10 single point (12 atoms, 288 k-points): 20 s on 16 vCPUs (AMD EPYC).", "Together these used 15 vCPU-minutes."]}}